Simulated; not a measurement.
{"formula": "LiCe2GaS5", "space_group": "Cmc2_1", "property": "magnetic ground state among collinear orders", "method": {"name": "r²SCAN", "program": "dft", "known_error": "On compounds of Ce, Yb and the actinides in our tests, it told rightly whether a magnet has a net moment or is an antiferromagnet in 29 of 41, and gave moments to 30 of 43 that have no magnetic order. Its competing phases and elements may have used any of our builds. Put on one zero, their energies agreed within 0.13 meV per atom in nine of ten, but about one magnetic run in fifty ended in another state."}, "notes": ["The moments are spins alone, and a site's is that within a sphere whose radius is about 0.4 of its atom's shortest bond.", "A label such as Ce1 counts that element's sites, in the structure's order.", "r²SCAN leaves the 4f electron of trivalent Ce at the Fermi level, which can make an insulator a metal. A partly filled 4f shell has several states in r²SCAN, and a calculation can end in one that is up to 0.1 eV per atom above the lowest.", "Beside the open 4f shell of trivalent Ce, Eu or Yb, the gap in r²SCAN usually opens at the 4f levels, and was 4 to 8 times too narrow in our tests on five oxides.", "The moment on Ce is the spin alone, without the orbital moment, which opposes the spin and is usually larger."], "caution": "Some of these results are doubtful; see the notes after them.", "values": {"magnetic_order": "ferromagnetic", "kind_of_order_is_decided_in_this_method": false, "net_moment_μB_per_formula_unit": 2.0, "magnetisation_T": 0.12, "site_moments_μB": {"Ce1": 0.99, "Ce2": 0.98}, "list_of_orders_from_another_structure_or_filling": [{"order": "spins opposed in all of the Ce1–Ce1 pairs at 3.85 Å, none of the Ce1–Ce2 pairs at 4.34 Å, all at 5.80 Å and all at 6.00 Å", "energy_meV_per_magnetic_atom": -107}, {"order": "spins opposed in all of the Ce1–Ce1 pairs at 3.85 Å, none of the Ce1–Ce2 pairs at 4.34 Å, all at 5.80 Å and none at 6.00 Å", "energy_meV_per_magnetic_atom": -107}, {"order": "spins opposed in all of the Ce1–Ce1 pairs at 3.85 Å, all of the Ce1–Ce2 pairs at 4.34 Å, none at 5.80 Å and none at 6.00 Å", "energy_meV_per_magnetic_atom": -107}, {"order": "parallel spins", "energy_meV_per_magnetic_atom": 0}]}, "structure": {"cell": {"a": 3.887, "b": 17.012, "c": 11.473}, "sites": [["Li", "4a", 0, 0.214, 0], ["Ce", "4a", 0, 0.1228, 0.3353], ["Ce", "4a", 0, 0.1346, 0.713], ["Ga", "4a", 0, 0.4349, 0.5677], ["S", "4a", 0, 0.0437, 0.962], ["S", "4a", 0, 0.2923, 0.351], ["S", "4a", 0, 0.316, 0.6597], ["S", "4a", 0, 0.3568, 0.0175], ["S", "4a", 0, 0.4986, 0.2394]], "relaxed_in": "r²SCAN", "starting_structure": "a calculated one from the Alexandria database"}, "ground_state": {"method": "r²SCAN", "program": "dft", "energy_above_hull_meV_per_atom": 32}, "notes_on_the_results": {"notes": ["By their coarse meshes of k-points, the list's energies can be several meV off.", "The magnetic order is undecided, since the lowest states are too close to rank with confidence. One of them has a net moment of 1.0 μB per formula unit, and the values are for another. The pairs that S bridges at over 140° are Ce–S–Ce at 5.82 Å (170°) and 6.02 Å (165°).", "This is the lowest state found from 15 collinear starts. The list's distances and energies, per Ce, are from rougher runs with fewer k-points, on the structure to which parallel spins first relaxed. With the two compared states relaxed and with the full k-points, the best other state (spins opposed in none of the Ce1–Ce1 pairs at 3.85 Å, half of Ce1–Ce2 at 4.34 Å, half at 5.80 Å and half at 6.00 Å) lies 0.5 meV per Ce higher. The list leaves out further states, from −107 up. In the list, the state at 0 is a metal.", "Parallel spins gain 113 meV per Ce by a distortion that changes the crystal's symmetry, to which an opposed order led, and the comparison allows for that. Much of that gain may come from another filling of the f orbitals, and not from the atoms' moves.", "The list is from before parallel spins gained 113 meV per Ce, so its differences hold much of that gain, and aren't couplings of the spins."]}}